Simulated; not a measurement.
{"formula": "Na3LaNp2Se6", "space_group": "C2/m", "property": "orbital make-up of the electronic states", "method": {"name": "r²SCAN+rVV10, with Löwdin's projections of the states", "program": "our DFT code", "known_error": "In our tests on 61 crystals, our DFT code and VASP agreed within 0.05 eV on a centre and 1 point on a share nine times in ten, but another choice of orbitals often changes a share by 10 to 60% of itself, and typically moves a centre by 0.1 eV, or by 0.3 for an early metal's d and 0.7 for a metal's p."}, "notes": ["Our DFT code projects the states on free atoms' orbitals, made orthogonal by Löwdin's method, and our own script averages over energy, so counts and shares are approximate.", "A shell's centre is the mean energy of the middle 80% of its filled states, over all its element's atoms, and its marks are the means around their 10% and 90% points. Its count includes its share of the bonds, so a formally empty shell has one too.", "In reality the 5f states of Np are much changed by spin–orbit coupling and by correlation, which are left out, so their figures are only a rough guide.", "The shares of the highest filled and the lowest empty state are means over any states that are degenerate with them. Those within 0.3 eV can differ, since a flatter band nearby can outweigh that state.", "The rest of the states lies in shells that aren't named, such as most elements' outer s, or in no orbital, as between the atoms. Most metals' empty p shells aren't projected on, so their neighbours' counts and shares take in part of that weight.", "The d shells of La and Np are wide enough to take in part of the neighbours' states, so their weight in the filled states can be too high.", "The f shell of La is empty in the free atom, so its count is mixed in from other states, and its weight in the filled states depends much on the projection.", "These states are calculated without spin–orbit coupling, which would split Se 4p.", "The remaining notes are on the crystal's structure and ground state.", "A partly filled 5f shell has several states in r²SCAN, and a calculation can end in one that is up to 0.1 eV per atom above the lowest, with another gap and another ranking of the magnetic orders.", "The ground state's moments on neptunium are the spins alone, without the orbital moments that spin–orbit coupling brings. The real moments on neptunium, and their order, may be quite different, or they may vanish.", "r²SCAN puts the filled 5f levels of neptunium too high and the empty ones too low, so the real gap may be much wider than r²SCAN's.", "With spin–orbit coupling a gap in r²SCAN+rVV10 is usually too narrow, so it needn't be nearer the real one than the gap without.", "r²SCAN+rVV10 can choose the wrong magnetic order, or give one to a crystal that really has none."], "caution": "The crystal's structure or ground state is in some doubt; see the notes after the results.", "values": {"filled_shells": {"La 5d": {"electrons_per_atom": 1.8, "centre_eV": null, "lower_mark_eV": null, "upper_mark_eV": -1.9}, "La 4f": {"electrons_per_atom": 0.2, "centre_eV": -2.18, "lower_mark_eV": -3.3, "upper_mark_eV": -0.7}, "Np 6d": {"electrons_per_atom": 1.9, "centre_eV": null, "lower_mark_eV": null, "upper_mark_eV": -2.3}, "Np 5f": {"electrons_per_atom": 4.2, "centre_eV": -0.73, "lower_mark_eV": -2.1, "upper_mark_eV": -0.3}, "Se 4p": {"electrons_per_atom": 4.7, "centre_eV": -2.85, "lower_mark_eV": -3.9, "upper_mark_eV": -2.0}}, "shares_within_0.3_eV_of_the_valence_band_top_percent": {"Np 5f": 72, "Se 4p": 21, "Np 6d": 3, "La 5d": 2, "La 4f": 1, "the rest": 1}, "shares_within_0.3_eV_of_the_conduction_band_bottom_percent": {"Np 6d": 49, "La 5d": 25, "Se 4p": 10, "Np 5f": 6, "La 4f": 1, "the rest": 9}, "shares_of_the_highest_filled_state_percent": {"Np 5f": 62, "Se 4p": 32, "La 4f": 4, "Np 6d": 1, "the rest": 1}, "shares_of_the_lowest_empty_state_percent": {"Np 6d": 54, "La 5d": 28, "Se 4p": 9, "the rest": 9}, "other_spins_edge_below_the_valence_band_top_eV": 1.66, "other_spins_edge_above_the_conduction_band_bottom_eV": 0.38, "top_and_bottom_have_opposite_spins": false}, "structure": {"cell": {"a": 7.411, "b": 12.836, "c": 7.264, "beta": 109.89}, "sites": [["Na", "2a", 0, 0, 0], ["Na", "4g", 0, 0.334, 0], ["La", "2d", 0, 0.5, 0.5], ["Np", "4h", 0, 0.1667, 0.5], ["Se", "4i", 0.2413, 0, 0.7401], ["Se", "8j", 0.2492, 0.3306, 0.7392]], "relaxed_in": "r²SCAN+rVV10", "starting_structure": "a calculated one from the Alexandria database"}, "ground_state": {"method": "r²SCAN+rVV10", "program": "our DFT code", "energy_above_hull_meV_per_atom": 0, "magnetic_order": "ferromagnetic", "kind_of_order_is_decided_in_this_method": false}, "notes_on_the_results": {"notes": ["Part of La 5d lies far down, among the s bands, which pull its lower mark down to −11.2 eV, and can pull its centre too, which comes out at −3.79 eV, so neither is given as a value.", "Part of Np 6d lies far down, among the s bands, which pull its lower mark down to −12.8 eV, and can pull its centre too, which comes out at −4.21 eV, so neither is given as a value.", "Energies are from the valence-band top, and states are counted down to −12 eV, or −17 for La 5d, Np 6d and Se 4p. A shell may have gaps between its marks, so its centre is a mean and needn't be a level. Weight in a distant band can pull a mark far out, and the centre too.", "The remaining notes are on the crystal's structure and ground state.", "The magnetic order is undecided, since the lowest states are too close to rank with confidence.", "The gap depends on the order: in r²SCAN+rVV10 and on the same k-points, another state, with opposed spins and no net moment, has a gap that is 0.33 eV wider."]}, "run_times": {"this_property": ["Our DFT code, r²SCAN+rVV10 single point with density of states (12 atoms, 5×5×5 k-mesh, 648-point k-mesh for the density of states, spin-polarised): 2.3 min on 16 vCPUs (Intel Xeon)."]}}